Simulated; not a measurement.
{"fragment": "AlHBr2", "formula": "AlHBr2", "face": "Al₃Ta(110)", "about": "Part of a network of reactions for the thermal atomic layer deposition of Al3Ta on itself. The slab was cut from the crystal at rev-vdW-DF2's lattice (a = 3.846, c = 8.550 Å), and is 8.1 Å thick, with its lowest 57% of atoms held and Al outermost. In rev-vdW-DF2 it had the lowest surface energy of 23 endings of 9 low-index faces that aren't polar, each in its smallest cell, at chemical potentials midway between those of the film's equilibria with its two neighbouring solids. In rev-vdW-DF2's tests of this slab with Cl, CO and an adatom, a finer k-mesh than the energies' moved an energy of adsorption by up to 0.01 eV (0.7%), a wider cell (where the site was the same) by 0.01 eV (0.6%), and more held layers by 0.04 eV (2.3%), where the percentages are of those energies' mean size.", "method": "Plane-wave PAW DFT. rev-vdW-DF2 made the structures and vibrations, from starts that learned potentials proposed, and r²SCAN+rVV10, optB88-vdW and RPBE are single points on those structures. optB88-vdW is close kin to rev-vdW-DF2, so their agreement shows little, and RPBE has no dispersion, so it binds large fragments too weakly. A star marks what is adsorbed. Each fragment is alone in its cell on a clean face, where a film that grows is crowded and rough. Energies are electronic, with no zero-point energy unless they say so. The slab is Al66Ta18, with its lowest 48 atoms held, in a cell of 1.40 nm² by 25 Å, with a dipole correction. Its k-mesh is 2×2 shifted for structures and 3×3 for energies, which are extrapolated from a Gaussian smearing of 0.2 eV. Each energy had a search for lower electronic states. rev-vdW-DF2's also tested for a magnet, and the other methods have spin only where it found one. Free molecules and solids were relaxed in rev-vdW-DF2 too, in cells and meshes of their own, and each method has one cutoff for them and the slab. Atoms count as bonded within 1.22 times the sum of their covalent radii plus 0.1 Å, and hollows of different stacking aren't told apart. Wavenumbers are with the slab held still, so by the reduced mass the stretch of a bond to one of its atoms is too low, by up to about half where that atom is much the lighter.", "search": "The learned potential PET-MAD relaxed 112 starts, which were made by docking it at random sites. It then tried 64 changes to the lowest. Another learned potential relaxed 144 more starts. DFT relaxed 5 of the proposed structures.", "known_errors": ["Against 9 binding energies of H, O and small molecules on Ru, Rh and Ir, derived from measurements, the mean absolute error was 0.33 eV (29% of the mean size) in rev-vdW-DF2, 0.49 (43%) in r²SCAN+rVV10, 0.33 (29%) in optB88-vdW and 0.29 (25%) in RPBE. In rev-vdW-DF2, all of them were too strong. RPBE's error is mostly that of NH₃ and two alkanes, which it binds too weakly or not at all. In rev-vdW-DF2, 7 differences between them of over 0.2 eV (0.61 on average) were 25% off, and 100% had the right sign. So rev-vdW-DF2 missed our pass mark (0.2 eV and 25%, with differences under 50% off and 85% right in sign). Trends between faces are barely tested. No measured case had a halogen, a precursor or a large ligand, or was on Mo or a compound.", "In all 26 whole reactions that were checked against tabulated enthalpies (of metal halides, carbonyls and RuO₄), all four methods put the way from the gaseous precursor to the film too far uphill, by a mean 1.6 to 1.9 eV a molecule (47% to 57% of the mean size). Their spread doesn't show this error, and how it's shared among the steps is unknown.", "A random 75 early fragments were searched again, about three times as hard and from another seed. In rev-vdW-DF2 that found a state over 0.1 eV lower (3% of a mean formation energy) in 6 of them, by at most 0.8 eV. The larger ones among them had had about 50 to 65 starts on PET-MAD, where later ones have 112."], "first_starts_that_became_something_else_on_PET-MAD": {"AlHBr* + Br*": 6, "AlBr2* + H*": 4, "AlBr* + Br* + H*": 1}, "adsorption_energy_eV": {"reaction": "AlHBr2(g) → AlHBr2*", "rev-vdW-DF2": -2.34, "r²SCAN+rVV10": -2.55, "optB88-vdW": -2.29, "RPBE": -1.6, "range": "0.95 eV, 43% of their mean size (0.26 eV without RPBE)", "signs": "agree"}, "formation_energy_eV": {"reaction": "Al(solid) + 2 HBr(g) → AlHBr2* + 0.5 H2(g)", "rev-vdW-DF2": -3.99, "r²SCAN+rVV10": -4.22, "optB88-vdW": -4.17, "RPBE": -3.23, "range": "0.99 eV, 25% of their mean size (0.23 eV without RPBE)", "signs": "agree"}, "desorption": {"about": "Whole, by detailed balance with an ideal gas, assuming that every collision sticks with no barrier, on 15 sites a nm². It may react sooner. The adsorbate's atoms vibrate harmonically on a rigid slab, with imaginary modes and those under 50 cm⁻¹ raised to that, which understates the entropy of what is loosely bound.", "°C": [200, 300, 400], "rev-vdW-DF2_zero_point_change_on_adsorbing_eV": 0.03, "free_energy_of_adsorption_at_10_Pa_eV": {"rev-vdW-DF2": [-1.0, -0.73, -0.47], "r²SCAN+rVV10": [-1.2, -0.93, -0.67], "optB88-vdW": [-0.95, -0.68, -0.42], "RPBE": [-0.26, 0.01, 0.27]}, "log10_rate_constant_per_s": {"rev-vdW-DF2": [-6.9, -2.7, 0.2], "r²SCAN+rVV10": [-9.0, -4.5, -1.3], "optB88-vdW": [-6.3, -2.3, 0.6], "RPBE": [1.0, 3.8, 5.7], "range": [10.0, 8.3, 7.0], "range_without_RPBE": [2.7, 2.2, 1.9]}}, "in_rev-vdW-DF2": {"bonded": "Al to 3 Al and 1 Ta; Br to 1 Al (×2); H to 1 Al", "bonds_to_the_slab_Å": {"Al1–Al(s)": [2.62, 2.87, 2.98], "Al1–Ta(s)": [2.69], "Br2–Al(s)": [2.76], "Br3–Al(s)": [2.75], "H4–Al(s)": [1.76]}, "own_bonds_Å": {"Al1–Br2": 2.42, "Al1–Br3": 2.42, "Al1–H4": 1.77}, "bader_charge_e": -0.97, "bader_charges_e": {"Al1": 1.46, "Br2": -0.79, "Br3": -0.8, "H4": -0.84}, "work_function_eV": {"clean": 4.01, "with_it": 4.32}, "d_band_centre_of_the_bonded_atoms_when_clean_eV": 0.47, "largest_move_of_a_slab_atom_Å": 0.13, "wavenumbers_cm-1": "34 42 54 79 93 131 218 319 351 608 1164 1268", "poses_and_their_eV_above_it_on_the_structures_mesh": [["Al to 3 Al and 1 Ta; Br to 1 Al (×2); H to 1 Al", 0.0], ["Al to 4 Al and 1 Ta; Br to 1 Al (×2)", 0.19]], "structure_Å": "Al1 0.00 0.00 1.41; Br2 1.77 1.06 2.68; Br3 -0.99 -1.76 2.73; H4 -1.09 1.35 1.75; Ta(s) 0.27 -0.25 -1.25; Al(s) -1.17 1.94 0.09; Al(s) 1.67 1.89 0.04; Al(s) -1.13 -2.41 0.06"}, "run_times": ["a search for a fragment's poses with the learned potential PET-MAD (88 atoms): 440 s on 16 vCPUs (Intel Xeon).", "relaxations with a learned potential, and not DFT (88 atoms): 14 s on one shared H100.", "rev-vdW-DF2 relaxation of a slab, 6 runs (84 to 88 atoms): 35 to 102 s each on 16 vCPUs (AMD EPYC, Intel Xeon).", "rev-vdW-DF2 single point on a slab, with a search for lower electronic states, 3 runs (84 to 88 atoms): 18 to 240 s each on 16 vCPUs (AMD EPYC).", "r²SCAN+rVV10 single point on a slab, with a search for lower electronic states, 2 runs (84 to 88 atoms): 116 to 126 s each on 16 vCPUs (AMD EPYC).", "optB88-vdW single point on a slab, with a search for lower electronic states, 2 runs (84 to 88 atoms): 29 to 59 s each on 16 vCPUs (AMD EPYC).", "RPBE single point on a slab, with a search for lower electronic states, 2 runs (84 to 88 atoms): 28 to 34 s each on 16 vCPUs (AMD EPYC).", "rev-vdW-DF2 force constants of an adsorbate by finite differences in the DFT code (88 atoms): 263 s on 16 vCPUs (AMD EPYC)."]}